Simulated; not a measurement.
{"material": "amorphous Hf₅₉La₃₆Mg₅ oxide", "family": "amorphous high-κ oxides", "design": {"base": "Hf", "second": "Mg", "second_percent": 5, "third": "La", "third_percent": 36, "fourth": null, "fourth_percent": 0, "nitrogen": 0}, "nominal_atomic_percent": {"Hf": 21.3, "La": 13.0, "Mg": 1.81, "O": 63.9}, "method": "One cell of this glass, which learned potentials quenched from the melt and DFT then relaxed. One cell's values scatter about the glass's. Springs kept the hot anions from pairing. So fast a quench leaves more disorder than a real glass has, and the composition may really crystallise or unmix. VASP then calculated the cells in r²SCAN+rVV10 at one k-point, without spin. A cell counts as relaxed if no force is over 0.15 eV/Å. A learned potential proposes how the ions follow a strain or a field, and directions in which it slides are pinned. That can leave one cell's modulus a fifth too high. The moduli are Voigt's averages, an upper bound. Neighbours are counted within 1.32 times the cation's usual distance to its three nearest anions, and their means are over the cations. The mean bond length averages each kind of bond's median. The formation energy is from the elements' crystals and molecules, whose runs had their own cutoff and k-meshes, with no correction. The electrons' responses are plain r²SCAN's. The spectrum is of independent electrons on a finer mesh, with the empty bands raised by HSE06's shift. Tauc's line is fitted where α is 30,000 to 200,000 per cm, and no gap is given where it ends well below the cells' lowest transitions. The index is at 633 nm, from ε∞ in a finite field, with that spectrum's dispersion.", "check_against_measurements": {"summary": "Against measurements on dense films and bulk glasses of oxides and oxynitrides, this method's mean error, and its root-mean-square error in a change, were: density 1% low and 5% (45 cases); Young's modulus 18% low and 21% (29 cases); index 1% high and 3% (34 cases); dielectric constant κ 3% low and 37% (76 cases); Tauc gap 13% low and 23% (31 cases, and 1 with no value). Over amorphous materials of all sorts, they were 1% high and 2% for 50 bond lengths, and 1% high and 13% for 53 coordination numbers. No formation energy or thermal conductivity was compared.", "properties": {"density": {"bar": "met", "least_change_taken_as_resolved": "12%"}, "Young's modulus": {"bar": "missed, with an error in a change of 21% (23% among films), against a bar of 11% and 64% for predicting no change", "least_change_taken_as_resolved": "26%"}, "refractive index": {"bar": "missed, with an error in a change of 4.1% among films, against a bar of 3.5% and 19% for predicting no change", "least_change_taken_as_resolved": "7%"}, "dielectric constant κ": {"bar": "missed, with an error in a change of 37% (45% among films), against a bar of 15% and 90% for predicting no change", "least_change_taken_as_resolved": "57%"}, "Tauc gap": {"bar": "missed, with an error in a change of 23%, against a bar of 9% and 39% for predicting no change", "least_change_taken_as_resolved": "26%"}, "mean bond length": {"bar": "missed, with an error in a change of 2.7% among films, against a bar of 2% and 22% for predicting no change", "least_change_taken_as_resolved": "4%"}, "mean coordination number": {"bar": "missed, with an error in a change of 13% (15% among films), against a bar of 10% and 69% for predicting no change", "least_change_taken_as_resolved": "17%"}}}, "known_limit": "In the comparison with measurements, five of nine films with much La or Zr had a calculated κ of 1.6 to 1.8 times the measured one, though two of LaLuO₃ had a third too little. So a rise in κ that comes from adding either may not be real.", "atoms_in_the_cell": {"Hf": 22, "La": 14, "Mg": 1, "O": 66}, "density_g_per_cm3": 8.126, "youngs_modulus_gpa": 121.311, "mean_coordination": 6.595, "mean_bond_length_angstrom": 2.268, "formation_energy_ev_per_atom": -3.755, "static_dielectric_constant": 23.995, "refractive_index": 2.082, "tauc_gap_ev": 5.517, "bulk_modulus_gpa": 118.028, "shear_modulus_gpa": 45.65, "electronic_dielectric_constant": 4.209, "hse06_gap_between_levels_at_gamma_ev": 5.117, "failures": [], "structure_from_the_learned_potential": {"cubic_cell_side_angstrom": 11.283, "positions_angstrom": {"Hf": [[3.712, 7.141, 5.717], [10.105, 0.915, 4.296], [9.259, 7.493, 1.705], [3.627, 4.665, 2.725], [9.068, 8.787, 4.958], [1.954, 10.926, 10.438], [7.084, 2.281, 3.561], [0.348, 10.006, 1.845], [7.68, 7.506, 8.261], [1.023, 1.48, 7.029], [0.059, 5.599, 7.89], [2.316, 10.62, 4.547], [1.467, 2.134, 2.286], [9.035, 5.181, 10.011], [3.921, 8.308, 9.615], [9.908, 10.136, 10.3], [3.083, 5.547, 8.116], [5.549, 10.189, 5.008], [6.69, 9.473, 10.808], [6.014, 3.996, 7.695], [4.14, 2.073, 5.156], [7.802, 10.368, 2.214]], "La": [[9.94, 4.117, 1.785], [1.144, 6.842, 0.057], [3.947, 8.089, 2.209], [4.599, 0.432, 8.215], [1.151, 8.878, 7.397], [6.792, 5.939, 4.346], [9.221, 3.599, 6.337], [4.399, 0.691, 1.828], [5.789, 5.753, 0.054], [7.134, 1.854, 10.777], [10.797, 2.285, 9.876], [8.243, 0.453, 7.375], [3.101, 3.172, 10.559], [0.719, 6.821, 4.173]], "Mg": [[1.216, 3.902, 5.306]], "O": [[7.095, 5.675, 9.095], [1.132, 6.993, 8.863], [2.486, 2.689, 6.229], [3.454, 7.714, 7.673], [6.24, 10.619, 6.81], [4.192, 3.938, 8.605], [7.226, 4.768, 6.282], [5.069, 8.218, 0.092], [8.378, 1.774, 5.257], [3.002, 5.781, 1.19], [10.891, 6.239, 2.135], [0.307, 10.034, 9.194], [3.992, 10.077, 3.465], [11.269, 2.258, 5.288], [8.398, 5.957, 0.584], [1.998, 0.085, 1.436], [6.456, 1.985, 1.737], [1.469, 4.322, 8.601], [7.284, 9.713, 4.088], [7.588, 8.451, 1.213], [10.845, 5.325, 10.767], [5.929, 8.355, 9.055], [8.936, 3.357, 11.015], [10.001, 4.147, 8.515], [4.669, 5.583, 6.653], [5.502, 3.608, 10.886], [1.494, 8.504, 2.424], [1.914, 5.963, 6.4], [9.543, 10.659, 5.579], [9.714, 9.446, 2.79], [2.332, 8.668, 5.232], [11.259, 11.193, 0.145], [9.545, 6.658, 8.529], [7.37, 2.669, 8.382], [3.633, 0.844, 10.671], [8.1, 4.03, 3.462], [3.368, 2.916, 1.64], [5.684, 0.86, 4.189], [8.732, 7.138, 3.662], [8.519, 0.846, 2.936], [9.194, 0.541, 9.497], [5.327, 2.344, 6.727], [0.939, 2.869, 0.492], [1.621, 1.294, 9.003], [1.22, 10.998, 6.268], [8.367, 8.93, 9.549], [10.796, 2.147, 2.707], [5.039, 3.491, 3.979], [5.23, 8.099, 4.881], [2.779, 1.268, 3.755], [7.89, 7.942, 6.359], [3.829, 0.015, 5.854], [5.976, 10.408, 1.326], [10.944, 5.057, 5.922], [3.097, 10.068, 8.838], [1.734, 3.974, 3.419], [3.141, 6.321, 3.932], [10.813, 8.101, 5.647], [2.472, 8.992, 11.067], [3.624, 6.324, 9.924], [5.374, 5.884, 2.414], [8.347, 10.735, 0.307], [10.437, 1.714, 7.59], [0.463, 11.0, 3.634], [6.231, 11.13, 9.751], [10.585, 8.597, 0.482]]}}, "structure_relaxed_by_dft": {"cubic_cell_side_angstrom": 11.241, "positions_angstrom": {"Hf": [[3.726, 7.102, 5.658], [10.097, 0.915, 4.349], [9.242, 7.455, 1.668], [3.645, 4.643, 2.729], [9.051, 8.754, 4.909], [1.938, 10.904, 10.391], [7.095, 2.246, 3.595], [0.348, 9.971, 1.815], [7.566, 7.47, 8.166], [1.027, 1.502, 7.026], [11.178, 5.559, 8.167], [2.3, 10.588, 4.514], [1.449, 2.166, 2.327], [8.841, 5.118, 9.989], [3.857, 8.279, 9.531], [9.851, 10.061, 10.24], [3.054, 5.5, 8.018], [5.538, 10.138, 4.99], [6.637, 9.422, 10.749], [6.004, 4.011, 7.684], [4.146, 2.05, 5.146], [7.78, 10.335, 2.197]], "La": [[9.869, 4.075, 1.82], [1.198, 6.795, 0.075], [3.995, 8.105, 2.251], [4.565, 0.484, 8.192], [1.129, 8.871, 7.323], [6.811, 5.931, 4.358], [9.251, 3.617, 6.313], [4.383, 0.716, 1.812], [5.642, 5.744, 0.059], [7.097, 1.814, 10.754], [10.723, 2.224, 9.874], [8.174, 0.452, 7.375], [3.039, 3.216, 10.542], [0.738, 6.77, 4.139]], "Mg": [[1.31, 3.978, 5.415]], "O": [[6.977, 5.632, 9.077], [1.206, 6.976, 8.763], [2.538, 2.666, 6.258], [3.412, 7.697, 7.581], [6.209, 10.534, 6.8], [4.162, 3.904, 8.552], [7.258, 4.766, 6.298], [4.992, 8.208, 0.067], [8.364, 1.76, 5.275], [3.086, 5.61, 1.066], [10.899, 6.201, 2.039], [0.269, 10.026, 9.108], [3.99, 10.084, 3.441], [0.039, 2.307, 5.298], [8.369, 5.899, 0.598], [1.966, 0.112, 1.434], [6.494, 1.929, 1.769], [1.466, 4.275, 8.608], [7.274, 9.676, 4.063], [7.566, 8.399, 1.166], [10.772, 5.493, 10.423], [5.862, 8.302, 9.011], [8.903, 3.334, 11.049], [9.827, 4.037, 8.555], [4.781, 5.631, 6.664], [5.449, 3.577, 10.896], [1.504, 8.468, 2.395], [2.138, 5.785, 6.161], [9.504, 10.606, 5.601], [9.679, 9.387, 2.758], [2.352, 8.633, 5.186], [11.204, 11.161, 0.113], [9.362, 6.611, 8.488], [7.298, 2.658, 8.439], [3.612, 0.861, 10.646], [8.132, 3.996, 3.528], [3.333, 2.888, 1.665], [5.683, 0.846, 4.183], [8.765, 7.081, 3.628], [8.534, 0.81, 2.972], [9.13, 0.535, 9.48], [5.366, 2.336, 6.682], [0.852, 2.962, 0.56], [1.616, 1.313, 9.002], [1.226, 10.998, 6.226], [8.302, 8.921, 9.417], [10.74, 2.161, 2.774], [5.029, 3.48, 3.968], [5.223, 8.058, 4.735], [2.758, 1.271, 3.756], [7.832, 7.885, 6.262], [3.826, 0.005, 5.83], [5.94, 10.34, 1.33], [10.982, 5.105, 6.145], [3.07, 10.059, 8.781], [1.743, 3.999, 3.468], [3.15, 6.369, 3.797], [10.807, 8.091, 5.585], [2.399, 8.95, 10.988], [3.587, 6.296, 9.834], [5.389, 5.855, 2.427], [8.311, 10.676, 0.292], [10.387, 1.693, 7.561], [0.442, 10.948, 3.615], [6.184, 11.083, 9.71], [10.545, 8.572, 0.448]]}}, "run_times": ["melt and quench on the learned potential PET-MAD-S 1.6 (with VASP's single points, to correct its pressure), 6 runs (97 to 103 atoms): 7,594 to 10,497 s each on 4 vCPUs (AMD EPYC).", "r²SCAN+rVV10 relaxation in VASP, 6 runs (97 to 103 atoms): 631 to 6,796 s each on 16 vCPUs (AMD EPYC, Intel Xeon).", "r²SCAN response to a field in VASP, 4 runs (97 to 103 atoms): 2,618 to 6,656 s each on 16 vCPUs (AMD EPYC).", "r²SCAN+rVV10 force constants in VASP, 4 runs (97 to 103 atoms): 955 to 2,442 s each on 16 vCPUs (AMD EPYC, Intel Xeon).", "r²SCAN+rVV10 elastic constants in VASP, 6 runs (97 to 103 atoms): 2,150 to 5,168 s each on 16 vCPUs (AMD EPYC).", "HSE06 levels in VASP, 4 runs (97 to 103 atoms): 310 to 640 s each on 16 vCPUs (AMD EPYC, Intel Xeon).", "r²SCAN optical spectrum in VASP, 4 runs (97 to 103 atoms): 792 to 1,689 s each on 16 vCPUs (AMD EPYC, Intel Xeon)."]}